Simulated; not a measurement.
{"title": "Infrared bands before and after a step. First ligand exchange, on hydroxylated α-Al₂O₃(0001), with 15.3 bridging OH per nm²: MoOCl₄ binds at O–H and loses Cl as HCl", "sort": "first ligand exchange", "process": "Steps of this sort occur in a precursor's half-cycle of atomic layer deposition. These molecules and this surface are one of many combinations that were calculated for comparison, and need not be a working process.", "equation": "O–H* + MoOCl₄ → O–MoOCl₃* + HCl", "notation": "A star marks what is bound to the surface.", "surface": "hydroxylated α-Al₂O₃(0001), with 15.3 bridging OH per nm²", "molecules": ["MoOCl₄, tetrachlorooxomolybdenum", "HCl, hydrogen chloride"], "series": [{"series": "on several surfaces: MoOCl₄ binds at X–H and loses Cl as HCl", "what_changes": "the surface", "here": "hydroxylated α-Al₂O₃(0001), with 15.3 bridging OH per nm²"}, {"series": "on hydroxylated α-Al₂O₃(0001), with 15.3 bridging OH per nm²: MOCl₄ binds at O–H and loses Cl as HCl", "what_changes": "the central atom M", "here": "Mo"}, {"series": "on hydroxylated α-Al₂O₃(0001), with 15.3 bridging OH per nm²: a precursor of Mo binds at O–H and loses Cl as HCl", "what_changes": "the rest of the precursor", "here": "MoOCl₄"}], "method": {"structures": "The slab was cut from the bulk crystal, with 4 Al–O₃–Al layers, of which the lowest is held. Each outer Al was replaced by three H. Its back is bare and relaxed. The cell has r²SCAN+rVV10's own lattice constants. A learned potential (or in a few steps a rule) proposed the step's product, and r²SCAN+rVV10 in our DFT code relaxed it and the surface before the step. Lower forms may exist. The periodic cell is 12.58 by 12.58 Å at 120°, with about 10 Å of vacuum along z. For this record each method relaxed all but the 35 held atoms again, in that same cell, by our quasi-Newton optimiser on VASP's forces, to 0.015 eV/Å unless a doubt says otherwise.", "dft": "Plane-wave PAW DFT in VASP 6.6.1, with a cutoff of 520 eV, the Γ point alone, Gaussian smearing of 0.01 eV, a dipole correction, and no spin unless a note says so. A value is r²SCAN+rVV10's unless it names another method.", "vibrations": "Each method's force constants are from central differences of its forces, at ±0.03 Å, or ±0.015 Å for an H on C, N, O, F or another H. Only the atoms whose positions are listed move: the added and the reacting groups, some other groups whose bond to H the step stretches, shortens or turns, and some of the atoms that hold them. The others are held in place, and atoms that a translation of the slab relates share their constants.", "bands": "A band gathers nearby modes with one assignment, and gives their summed intensity and their mean wavenumber, weighted by the intensities of r²SCAN+rVV10's modes. Another method's modes, and those with every moving H replaced by D, are matched by overlap, and left out where that is poor. Modes under 300 cm⁻¹ aren't given, nor the slab's own, nor most that are dark because like groups move out of phase. A band's coupling is the kinetic energy that the held neighbours would have as free masses, as a share of its own. It's stated from 4%, where the band is less sure, and the band is left out from 8%, or from 30% for a ligand's own motion. Some that are given still lie among the slab's own phonons, and would mix with them.", "assignments": "Our code makes the assignments, by each bond's share of the potential energy and the bends' kinetic energies. Shares are rough for bends, and for bonds in a ring or a bridge, so a name with a share under half is unsure too. “On” lists a group's bonded neighbours, and a dash says nothing of a bond's order. Symmetric and antisymmetric compare a bridge's bonds to like atoms, and otherwise the like bonds of the atom that is named first. A skeletal bend changes the directions of the named atom's bonds to heavy atoms. Its share is scaled down above 1100 cm⁻¹, where such motion is mostly recoil. A group is called hydrogen-bonded if its H points towards a C, N, O or F within 2.2 Å, and weakly so within 2.6 Å. Those limits are 2.3 and 2.9 Å for a heavier chalcogen or halogen, and 1.8 and 2.05 Å for a hydride. A force constant is the Cartesian one between the bond's two atoms, along the bond, and not a valence one.", "intensities": "An intensity is the usual double-harmonic one, per mole of cells, for only the named directions of the field. The normal one is from the slope of the whole cell's dipole, so it includes the slab's screening, and is that for a field in the vacuum. That slope is found from the forces in fields of ±0.1 V/Å in PBEsol, and otherwise from the displacements. The in-plane one sums both directions, from PBEsol's Born charges by perturbation theory, with no dipole correction. These are rough on so few k-points, and what their sum misses zero by is taken off the slab's own heavy atoms. ", "anharmonicity": "“With anharmonicity” is an estimate for stretches of H, which takes each bond as a Morse oscillator whose exponent is from DFT's forces at ±0.06 Å, with one exponent for all of a carbon's H. It's rough for hydrogen-bonded groups."}, "known_errors": ["Against 27 measured bands of groups on oxides and nitrides, mostly as powders or films, r²SCAN+rVV10's wavenumbers (with anharmonicity for stretches of H, and otherwise harmonic) are a median 1.5% off, or 27 cm⁻¹, with 11 too high. 25 are within 6%, and the worst is 9% off. Of 24 differences of 20 cm⁻¹ or more between like bands, 19 have the right sign, and their median error is 60%. 2 more measured bands couldn't be matched with a calculated one. 1 hadn't finished, and couldn't turn the verdict. That missed our marks, which were a median of 2.5%, nine in ten within 6%, four signs in five, and differences to 50%.", "Intensities weren't checked on surfaces. In 21 measured bands of 8 small gases, r²SCAN+rVV10's are a median 18% off, and lie between 0.7 and 1.6 times the measured ones, which are themselves unsure by 10 to 20%.", "The former's intensities of over 10 km/mol changed by a median of under 1% (at most 87%).", "The former's intensities of over 10 km/mol changed by a median 3% (at most 25%).", "Wavenumbers are unscaled, and are for this one structure at rest, with its periodic images moving in phase. Overtones, Fermi resonances, line widths, temperature, other conformers and sites, and coupling to groups that are held are all left out."], "before_the_step": {"moving_atoms": "H₈O₈", "modes_given": "18 of 48", "bands": [{"assignment": "O–H stretch of OH on two Al", "at": "O121 O124", "modes": 2, "harmonic_per_cm": {"r²SCAN+rVV10": 3865, "rev-vdW-DF2": 3732, "PBEsol": 3757}, "with_anharmonicity_per_cm": 3678, "harmonic_with_D_per_cm": 2813, "bond_Å": {"r²SCAN+rVV10": 0.957, "rev-vdW-DF2": 0.968, "PBEsol": 0.968}, "force_constant_eV_per_Å2": 51.1}, {"assignment": "O–H stretch of OH on two Al", "at": "O113 O114 O118 O119", "modes": 4, "harmonic_per_cm": {"r²SCAN+rVV10": 3806, "rev-vdW-DF2": 3672, "PBEsol": 3674}, "with_anharmonicity_per_cm": 3619, "harmonic_with_D_per_cm": 2769, "bond_Å": {"r²SCAN+rVV10": 0.961, "rev-vdW-DF2": 0.972, "PBEsol": 0.973}, "force_constant_eV_per_Å2": 49.2}, {"assignment": "O–H stretch of hydrogen-bonded OH on two Al", "at": "O128 O133", "modes": 2, "harmonic_per_cm": {"r²SCAN+rVV10": 3583, "rev-vdW-DF2": 3428, "PBEsol": 3402}, "with_anharmonicity_per_cm": 3374, "harmonic_with_D_per_cm": 2608, "normal_intensity_km_per_mol": {"r²SCAN+rVV10": 0.5, "rev-vdW-DF2": 0.4, "PBEsol": 0.4}, "bond_Å": {"r²SCAN+rVV10": 0.973, "rev-vdW-DF2": 0.986, "PBEsol": 0.989}, "force_constant_eV_per_Å2": 43.7, "hydrogen_bond": "2.08 Å from H to O"}, {"assignment": "bend of OH on two Al", "at": "O113 O114 O118 O119 O128 O133", "coupling_percent": 4, "modes": 8, "harmonic_per_cm": {"r²SCAN+rVV10": 917, "rev-vdW-DF2": 901, "PBEsol": 897}, "range_per_cm": [880, 971], "by_field_per_cm": {"normal": 934, "in_plane": 917}, "harmonic_with_D_per_cm": 692}, {"assignment": "bend of OH on two Al", "at": "O124", "coupling_percent": 7, "modes": 1, "harmonic_per_cm": {"r²SCAN+rVV10": 807, "rev-vdW-DF2": 790, "PBEsol": 779}, "harmonic_with_D_per_cm": 636, "normal_intensity_km_per_mol": {"r²SCAN+rVV10": 0.0, "rev-vdW-DF2": 0.0, "PBEsol": 0.1}}, {"assignment": "bend of OH on two Al", "at": "O114 O121 O124", "coupling_percent": 6, "modes": 1, "harmonic_per_cm": {"r²SCAN+rVV10": 755, "rev-vdW-DF2": 740, "PBEsol": 729}, "harmonic_with_D_per_cm": 604, "normal_intensity_km_per_mol": {"r²SCAN+rVV10": 1.0, "rev-vdW-DF2": 1.7, "PBEsol": 3.4}}], "strongest_left_out_for_their_coupling": ["Al–O stretch of OH on two Al", "bend of OH on two Al", "antisymmetric Al–O stretch of OH on two Al", "skeletal bend at OH on two Al", "symmetric Al–O stretch of OH on two Al"], "agreement": "rev-vdW-DF2's wavenumbers lie a mean 2.9% below r²SCAN+rVV10's, and it agrees on the order of 4 of 4 pairs of bands 20 to 200 cm⁻¹ apart. PBEsol's wavenumbers lie a mean 3.4% below r²SCAN+rVV10's, and it agrees on the order of 4 of 4 pairs of bands 20 to 200 cm⁻¹ apart.", "positions_Å": "O113 2.45 2.00 11.35; O114 1.55 6.67 11.35; O118 -2.04 3.55 11.36; O119 -2.94 8.22 11.35; O121 0.62 4.21 11.31; O124 4.21 7.32 11.31; O128 3.17 4.65 11.37; O133 -1.32 6.21 11.37; H134 2.85 1.71 12.18; H135 1.95 6.38 12.18; H139 -1.64 3.26 12.18; H140 -2.54 7.93 12.18; H141 0.79 4.47 12.22; H144 4.38 7.58 12.22; H149 -0.57 6.82 11.39; H151 3.92 5.27 11.39"}, "after_the_step": {"moving_atoms": "Al₄MoH₇O₉Cl₃", "modes_given": "23 of 72", "bands": [{"assignment": "O–H stretch of OH on two Al", "at": "O119", "modes": 1, "harmonic_per_cm": {"r²SCAN+rVV10": 3832, "rev-vdW-DF2": 3697, "PBEsol": 3722}, "with_anharmonicity_per_cm": 3644, "harmonic_with_D_per_cm": 2789, "bond_Å": {"r²SCAN+rVV10": 0.959, "rev-vdW-DF2": 0.97, "PBEsol": 0.97}, "force_constant_eV_per_Å2": 50.3}, {"assignment": "O–H stretch of hydrogen-bonded OH on two Al", "at": "O124 O133", "modes": 2, "harmonic_per_cm": {"r²SCAN+rVV10": 3723, "rev-vdW-DF2": 3572, "PBEsol": 3515}, "range_per_cm": [3718, 3725], "by_field_per_cm": {"normal": 3719, "in_plane": 3724}, "with_anharmonicity_per_cm": 3512, "harmonic_with_D_per_cm": 2711, "bond_Å": {"r²SCAN+rVV10": 0.963, "rev-vdW-DF2": 0.975, "PBEsol": 0.979}, "force_constant_eV_per_Å2": 47.2, "hydrogen_bond": "2.08 Å from H to Cl or O"}, {"assignment": "O–H stretch of weakly hydrogen-bonded OH on two Al", "at": "O113", "modes": 1, "harmonic_per_cm": {"r²SCAN+rVV10": 3707, "rev-vdW-DF2": 3558, "PBEsol": 3544}, "with_anharmonicity_per_cm": 3506, "harmonic_with_D_per_cm": 2699, "bond_Å": {"r²SCAN+rVV10": 0.966, "rev-vdW-DF2": 0.978, "PBEsol": 0.98}, "force_constant_eV_per_Å2": 46.9, "hydrogen_bond": "2.36 Å from H to Cl"}, {"assignment": "O–H stretch of hydrogen-bonded OH on two Al", "at": "O118", "modes": 1, "harmonic_per_cm": {"r²SCAN+rVV10": 3588, "rev-vdW-DF2": 3440, "PBEsol": 3379}, "with_anharmonicity_per_cm": 3370, "harmonic_with_D_per_cm": 2612, "bond_Å": {"r²SCAN+rVV10": 0.972, "rev-vdW-DF2": 0.984, "PBEsol": 0.989}, "force_constant_eV_per_Å2": 44.0, "hydrogen_bond": "2.29 Å from H to Cl"}, {"assignment": "O–H stretch of hydrogen-bonded OH on two Al and Mo", "at": "O114", "modes": 1, "harmonic_per_cm": {"r²SCAN+rVV10": 3557, "rev-vdW-DF2": 3389, "PBEsol": 3344}, "with_anharmonicity_per_cm": 3338, "harmonic_with_D_per_cm": 2590, "bond_Å": {"r²SCAN+rVV10": 0.973, "rev-vdW-DF2": 0.986, "PBEsol": 0.99}, "force_constant_eV_per_Å2": 43.1, "hydrogen_bond": "1.94 Å from H to O"}, {"assignment": "O–H stretch of hydrogen-bonded OH on two Al and Mo", "at": "O128", "modes": 1, "harmonic_per_cm": {"r²SCAN+rVV10": 3439, "rev-vdW-DF2": 3263, "PBEsol": 3232}, "with_anharmonicity_per_cm": 3218, "harmonic_with_D_per_cm": 2504, "bond_Å": {"r²SCAN+rVV10": 0.983, "rev-vdW-DF2": 0.997, "PBEsol": 1.0}, "force_constant_eV_per_Å2": 40.2, "hydrogen_bond": "2.05 Å from H to O"}, {"assignment": "bend of OH on two Al and Mo", "at": "O114", "share_percent": 59, "mixed_with": "bend of OH on two Al (37%)", "modes": 1, "harmonic_per_cm": {"r²SCAN+rVV10": 1147, "rev-vdW-DF2": 1135, "PBEsol": 1134}, "harmonic_with_D_per_cm": 839}, {"assignment": "bend of OH on two Al and Mo", "at": "O128", "modes": 1, "harmonic_per_cm": {"r²SCAN+rVV10": 1055, "rev-vdW-DF2": 1050, "PBEsol": 1040}, "harmonic_with_D_per_cm": 790}, {"assignment": "Mo–O stretch of O on Mo", "at": "O156", "modes": 1, "harmonic_per_cm": {"r²SCAN+rVV10": 1006, "rev-vdW-DF2": 973, "PBEsol": 990}, "harmonic_with_D_per_cm": 1004, "bond_Å": {"r²SCAN+rVV10": 1.666, "rev-vdW-DF2": 1.681, "PBEsol": 1.673}, "force_constant_eV_per_Å2": 49.4}, {"assignment": "bend of OH on two Al", "at": "O118", "modes": 1, "harmonic_per_cm": {"r²SCAN+rVV10": 987, "rev-vdW-DF2": 971, "PBEsol": 983}, "harmonic_with_D_per_cm": 746}, {"assignment": "bend of OH on two Al", "at": "O113 O133", "share_percent": 67, "mixed_with": "bend of OH on two Al and Mo (25%)", "modes": 2, "harmonic_per_cm": {"r²SCAN+rVV10": 930, "rev-vdW-DF2": 915, "PBEsol": 911}, "range_per_cm": [929, 933]}, {"assignment": "bend of OH on two Al and Mo", "at": "O128", "modes": 1, "harmonic_per_cm": {"r²SCAN+rVV10": 885, "rev-vdW-DF2": 861, "PBEsol": 847}, "harmonic_with_D_per_cm": 685}, {"assignment": "bend of OH on two Al", "at": "O119 O124", "coupling_percent": 4, "modes": 2, "harmonic_per_cm": {"r²SCAN+rVV10": 838, "rev-vdW-DF2": 822, "PBEsol": 818}, "range_per_cm": [835, 853]}, {"assignment": "bend of OH on two Al and Mo", "at": "O114", "share_percent": 41, "mixed_with": "bend of OH on two Al (30%)", "coupling_percent": 7, "modes": 1, "harmonic_per_cm": {"r²SCAN+rVV10": 793, "rev-vdW-DF2": 788, "PBEsol": 794}}, {"assignment": "bend of OH on two Al", "at": "O118", "share_percent": 69, "coupling_percent": 6, "modes": 1, "harmonic_per_cm": {"r²SCAN+rVV10": 765, "rev-vdW-DF2": 753, "PBEsol": 765}}, {"assignment": "Mo–O stretch of O on two Al and Mo", "at": "O121", "share_percent": 46, "mixed_with": "Al–O stretch of OH on two Al (20%); Al–O stretch of O on two Al and Mo (17%)", "coupling_percent": 4, "modes": 1, "harmonic_per_cm": {"r²SCAN+rVV10": 746, "rev-vdW-DF2": 725, "PBEsol": 732}, "bond_Å": {"r²SCAN+rVV10": 1.877, "rev-vdW-DF2": 1.89, "PBEsol": 1.879}, "force_constant_eV_per_Å2": 17.5}, {"assignment": "Al–O stretch of OH on two Al", "at": "O113 O118 O124 O133", "share_percent": 68, "coupling_percent": 7, "modes": 4, "harmonic_per_cm": {"r²SCAN+rVV10": 689, "rev-vdW-DF2": 674, "PBEsol": 670}, "range_per_cm": [669, 723], "by_field_per_cm": {"normal": 696, "in_plane": 689}, "bond_Å": {"r²SCAN+rVV10": 1.798, "rev-vdW-DF2": 1.809, "PBEsol": 1.808}, "force_constant_eV_per_Å2": 12.0}], "strongest_left_out_for_their_coupling": ["Al–O stretch of OH on two Al and Mo", "Al–O stretch of OH on two Al", "antisymmetric Al–O stretch of OH on two Al", "bend of OH on two Al", "symmetric Al–O stretch of O on two Al and Mo", "Mo–O stretch of OH on two Al and Mo"], "agreement": "rev-vdW-DF2's wavenumbers lie a mean 2.7% below r²SCAN+rVV10's, and it agrees on the order of 42 of 42 pairs of bands 20 to 200 cm⁻¹ apart. PBEsol's wavenumbers lie a mean 2.9% below r²SCAN+rVV10's, and it agrees on the order of 42 of 42 pairs of bands 20 to 200 cm⁻¹ apart."}, "difference_spectrum": {"about": "r²SCAN+rVV10's harmonic spectrum of the moving groups alone, after the step less before, for a field along the normal, with Gaussian lines 20 cm⁻¹ wide at half height. A band that only shifts makes a loss beside a gain, though one of the two can be too low or too weak to be listed. Gases aren't included. Nor are any groups that were held, whose intensities can change by as much or more, as an adsorbate screens or turns them.", "peaks": [{"per_cm": 3865, "mostly": "O–H stretch of OH on two Al"}, {"per_cm": 3833, "mostly": "O–H stretch of OH on two Al"}, {"per_cm": 3806, "mostly": "O–H stretch of OH on two Al"}, {"per_cm": 3717, "mostly": "O–H stretch of hydrogen-bonded OH on two Al"}, {"per_cm": 3588, "mostly": "O–H stretch of hydrogen-bonded OH on two Al"}, {"per_cm": 3559, "mostly": "O–H stretch of hydrogen-bonded OH on two Al and Mo"}, {"per_cm": 3439, "mostly": "O–H stretch of hydrogen-bonded OH on two Al and Mo"}, {"per_cm": 1147, "mostly": "bend of OH on two Al and Mo"}], "held_groups": "By PBEsol's forces in fields of ±0.1 V/Å, and with each bond as a local mode, the held bonds' stretches' summed normal intensity goes from 76 to 98 km/mol for 13 O–H."}, "run_times": ["r²SCAN+rVV10 relaxation in VASP, after a rough warm-up in PBEsol, 2 runs (154 to 158 atoms): 1,440 to 2,614 s each on 32 vCPUs (AMD EPYC).", "r²SCAN+rVV10 force constants and dipole derivatives by finite differences in VASP, after a rough warm-up in PBEsol, 11 runs (154 to 158 atoms): 2,465 to 9,142 s each on 32 vCPUs (AMD EPYC).", "rev-vdW-DF2 relaxation in VASP, after a rough warm-up in PBEsol, 2 runs (154 to 158 atoms): 1,733 to 1,966 s each on 16 vCPUs (AMD EPYC).", "rev-vdW-DF2 force constants and dipole derivatives by finite differences in VASP, after a rough warm-up in PBEsol, 9 runs (154 to 158 atoms): 1,138 to 10,332 s each on 16 vCPUs (AMD EPYC, Intel Xeon).", "PBEsol relaxation in VASP, after a rough warm-up in PBEsol, 2 runs (154 to 158 atoms): 1,087 to 1,393 s each on 16 vCPUs (Intel Xeon).", "PBEsol force constants and dipole derivatives by finite differences in VASP, after a rough warm-up in PBEsol, 9 runs (154 to 158 atoms): 1,126 to 6,231 s each on 16 vCPUs (AMD EPYC).", "PBEsol Born charges by perturbation theory in VASP, after a rough warm-up in PBEsol, 2 runs (154 to 158 atoms): 4,507 to 5,829 s each on 16 vCPUs (AMD EPYC).", "PBEsol forces in two fields along the normal in VASP, after a rough warm-up in PBEsol, 2 runs (154 to 158 atoms): 464 to 673 s each on 16 vCPUs (AMD EPYC, Intel Xeon)."]}